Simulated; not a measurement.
{"formula": "RaNb5O8", "space_group": "P4/m", "property": "optical response and colour of a metal", "method": {"name": "r²SCAN", "program": "dft", "known_error": "In our tests on 21 metals, its reflectance near 633 nm missed the measured one by 4 percentage points in the median, but by 19 to 28 in copper, TiN and AuAl₂, and in an earlier test by 38 in VN."}, "notes": ["The spectrum is that of independent particles, without local fields or spin–orbit coupling. The free electrons' damping isn't calculated, but taken as 0.1 eV. The transitions between bands are smeared by 0.1 eV, and their lifetimes, which would smooth peaks and dips, are left out.", "A reflectance is a flat surface's at normal incidence, and the colour is that of its mirror reflection in daylight. They and ε are means over polarisations. The film is free-standing and has that mean ε, and the sunlight is AM1.5G. The sphere is far smaller than the wavelength, and a value for a range is a mean over photon energy.", "Correlation, which makes the electrons of a narrow d band heavier, is left out, so the real plasma energies are probably lower.", "The lowest plasmon is taken as the first energy at which ε₁ rises through zero with an ε₂ under 2, or under 5 if that zero is sharp. The strongest peak of energy loss can lie far higher.", "The remaining notes are on the crystal's structure and ground state.", "Nearly all the compounds of Ra from which the hull is built are copies of like elements' compounds, so a missing competing phase is likelier than usual."], "structure": {"cell": {"a": 6.664, "c": 4.127}, "sites": [["Ra", "1a", 0, 0, 0], ["Nb", "1c", 0.5, 0.5, 0], ["Nb", "4k", 0.2132, 0.402, 0.5], ["O", "4j", 0.2063, 0.3883, 0], ["O", "4k", 0.0999, 0.6944, 0.5]], "relaxed_in": "r²SCAN", "starting_structure": "a guess, made by putting other elements into another crystal's structure, with its cell estimated from like compounds, by learned potentials and a fit to DFT's volumes"}, "values": {"unscreened_plasma_energy_of_free_electrons_eV": 2.27, "least_unscreened_plasma_energy_over_polarisations_eV": 2.03, "polarisation_of_plasmon_and_onset": "along c", "lowest_plasmon_eV": 2.97, "interband_onset_eV": 0.63, "width_of_clear_window_above_plasmon_eV": 0.0, "reflectance_percent": {"450 nm": 37, "550 nm": 38, "633 nm": 39, "650 nm": 38}, "permittivity_at_633_nm": {"ε1": 10, "ε2": 13}, "interband_ε2": {"0.5 eV": 8.4, "0.75 eV": 3.9, "1 eV": 3.6, "1.25 eV": 4.1, "1.5 eV": 4.3, "2 eV": 13, "3 eV": 6.6, "5 eV": 8.6}, "colour_CIELAB": {"L*": 68, "a*": 1, "b*": 3, "C*": 3}, "sunlight_absorbed_by_an_opaque_piece_percent": 66, "daylight_through_a_10_nm_film_percent": 40, "width_of_hyperbolic_range_eV": 0.0, "absorption_of_a_small_sphere_in_water_um2_per_um3": {"400 to 700 nm": 16, "700 to 1350 nm": 4.0}, "mean_interband_ε2_from_800_to_2500_nm": 4.2}, "ground_state": {"method": "r²SCAN", "program": "dft", "energy_above_hull_meV_per_atom": 0, "magnetic_order": "none"}, "notes_on_the_results": {"notes": ["The free electrons' plasma energy is 2.27 eV (2.0 across c and 2.7 along c). The plasmon is given for light polarised along c, where the crystal conducts best. That polarisation's ε₁ first rises through zero at 0.70 eV, but with an ε₂ of 3.4 that is too damped to count as a plasmon. With such a loss a zero counts only if its width is under a fifth of its energy, and this one's width is 0.16 eV, which depends on the assumed damping. The lowest zero that is sharp, or has little loss, is the plasmon at 2.97 eV. By axis, the lowest plasmons are: none under 8 eV (a zero at 0.77 eV is too damped) across c and 2.97 eV (a zero at 0.70 eV is too damped) along c.", "Up to 8 eV, the mean ε₂ of the transitions between bands has local peaks of 13 at 2.0 eV and 8.7 at 5.1 eV. For light polarised along c, the ε₂ of the transitions between bands first reaches 1 at 0.63 eV. It is over 1 at the plasmon, so no clear window, in which it would stay under 1, opens there.", "At 633 nm, by axis, ε is 9.5 + 6.5i across c and 12 + 25i along c. Depending on the polarisation, it reflects 32% across c and 53% along c, a contrast of 21 points.", "Between 0.5 and 5 eV, a small sphere of it in water absorbs with its most prominent peak at 2.88 eV, where its cross-section for each volume is 32 μm² per μm³ and ε is −1.4 + 3.2i for the polarisation that absorbs most. The sphere's plasmon needs ε₁ near −3.5 and a small ε₂.", "From 2.09 eV to 2.97 eV, ε₁ is negative for one polarisation and positive for another, and that is the widest of several such stretches. But to count as hyperbolic it has to be larger in size than ε₂ in both, and no such range is 0.05 eV wide. Within that stretch it comes nearest at 2.80 eV, where ε is 8.3 + 9.1i across c and −2.2 + 4.5i along c."]}, "run_times": {"this_property": ["r²SCAN single point with independent-particle optics (14 atoms, 350 k-points, 88 empty bands, k·p interpolation between the k-points): 39 min on 4 vCPUs (AMD EPYC)."]}}